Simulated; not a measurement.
{"formula": "CaRu3O12", "space_group": "R3c", "property": "orbital make-up of the electronic states", "method": {"name": "r²SCAN, with Löwdin's projections of the states", "program": "our DFT code", "known_error": "In our tests on 61 crystals, our DFT code and VASP agreed within 0.05 eV on a centre and 1 point on a share nine times in ten, but another choice of orbitals often changes a share by 10 to 60% of itself, and typically moves a centre by 0.1 eV, or by 0.3 for an early metal's d and 0.7 for a metal's p."}, "notes": ["Our DFT code projects the states on free atoms' orbitals, made orthogonal by Löwdin's method, and our own script averages over energy, so counts and shares are approximate.", "A shell's centre is the mean energy of the middle 80% of its filled states, over all its element's atoms, and its marks are the means around their 10% and 90% points. Its count includes its share of the bonds, so a formally empty shell has one too.", "What a shell has below the lowest energy that is counted, as in the 2s bands of N, O and F, is left out, so its count can be short.", "Energies are from the Fermi level, and states are counted down to −12 eV. A shell may have gaps between its marks, so its centre is a mean and needn't be a level. Weight in a distant band can pull a mark far out, and the centre too.", "Densities of states are of both spins, and are converged to about 5%, except beside narrow peaks and in dips. Those at the Fermi level are averaged over about 0.1 eV, so beside a steep edge they take in its tail.", "The rest of the states lies in shells that aren't named, such as most elements' outer s, or in no orbital, as between the atoms. Most metals' empty p shells aren't projected on, so their neighbours' counts and shares take in part of that weight.", "The empty d shell of Ca is projected on for the shares, and not for the counts.", "The d shell of Ca is wide enough to take in part of the neighbours' states, so its weight at the Fermi level can be too high.", "The remaining notes are on the crystal's structure and ground state.", "Without a U, r²SCAN can turn an insulating oxide or halide with moments into a metal.", "r²SCAN can give a metal moments that are too large, or that the real one lacks, and can choose the wrong order."], "structure": {"cell": {"a": 9.501, "c": 22.873}, "sites": [["Ca", "6a", 0, 0, 0], ["Ru", "18b", 0.0457, 0.3056, 0.3717], ["O", "18b", 0.0398, 0.2067, 0.4357], ["O", "18b", 0.1322, 0.4279, 0.7101], ["O", "18b", 0.161, 0.4873, 0.9824], ["O", "18b", 0.2073, 0.1084, 0.6907]], "relaxed_in": "r²SCAN", "starting_structure": "a calculated one from the Alexandria database"}, "values": {"filled_shells": {"Ru 4d": {"electrons_per_atom": 5.1, "centre_eV": -7.29, "lower_mark_eV": -7.7, "upper_mark_eV": -5.4}, "O 2p": {"electrons_per_atom": 4.6, "centre_eV": -4.41, "lower_mark_eV": -7.4, "upper_mark_eV": -2.9}}, "states_at_the_fermi_level_per_eV_per_atom": 0.49, "mean_states_per_eV_per_atom_in_ranges_from_the_fermi_level": {"−1.5 to 0 eV": 0.083, "−0.3 to 0 eV": 0.41, "0 to 0.3 eV": 0.72, "0 to 1.5 eV": 0.42}, "shares_at_the_fermi_level_percent": {"O 2p": 60, "Ru 4d": 36, "Ca 3d": 1, "the rest": 3}, "states_at_the_fermi_level_per_eV_per_atom_of_its_element": {"Ca 3d": 0.087, "Ru 4d": 0.95, "O 2p": 0.39}}, "ground_state": {"method": "r²SCAN", "program": "our DFT code", "energy_above_hull_meV_per_atom": 134, "magnetic_order": "ferromagnetic"}, "notes_on_the_results": {"notes": ["Within 1.5 eV of the Fermi level the density of states, per eV and atom and averaged over about 0.1 eV, is highest (0.98) at +0.35 eV. It stays above half of that from −0.03 to +0.62 eV. Unaveraged, it is under 0.002, as in a gap or a very light band, from about −2.63 to −0.28 eV.", "The remaining notes are on the crystal's structure and ground state.", "The ground state's Fermi level lies about 0.3 eV above a gap of about 2.4 eV, with 4 electrons between them for every 32 atoms."]}, "run_times": {"this_property": ["Our DFT code, r²SCAN single point with density of states, 2 runs (32 atoms, 5×5×5 k-mesh, 9×9×9 k-mesh for the density of states, spin-polarised): 4.4 to 4.5 min each on 16 vCPUs (AMD EPYC).", "Of these, the runs added for the analysis of the shells (methods run: r²SCAN) used 72 vCPU-minutes.", "Of these, the runs added for the analysis of the Fermi level (methods run: r²SCAN) used 71 vCPU-minutes.", "A calculation may also rest on runs that weren't added for it."]}}